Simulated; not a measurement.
{"formula": "Ti3CoIr2", "space_group": "Cmmm", "property": "relaxed structure and formation energy", "method": {"name": "r²SCAN", "program": "dft", "known_error": "On magnetic metals in our tests, it missed measured formation enthalpies by 0.08 eV per atom and volumes by 2% on average. Its competing phases and elements may have used any of our builds. Put on one zero, their energies agreed within 0.13 meV per atom in nine of ten, but about one magnetic run in fifty ended in another state."}, "notes": ["A learned potential took the relaxation's first steps, and DFT finished it. No distortion of lower symmetry was looked for, except any that an order of spins or orbitals brings, so the crystal may be unstable against one.", "The values with spin–orbit coupling rest on a further run, with no atom moved and the spins started along c. All the others leave it out.", "The hull is built from a list of measured and predicted phases of these elements, in the same method. Most of those were relaxed by a learned potential and then loosely by DFT, which in a few left the potential's cell as it was.", "In our tests the cohesive energies of 22 transition metals missed by 0.4 eV per atom on average, and a compound carries its elements' errors in proportion.", "The states at the Fermi level are averaged over about 0.1 eV.", "A label such as Ti1 counts that element's sites, in the structure's order.", "The formation energy is relative to ω-Ti (lower in r²SCAN than its usual form), ferromagnetic fcc Co (lower in r²SCAN than its usual form) and fcc Ir.", "Our list of phases has no other structure of this formula, so none was compared.", "r²SCAN puts the magnetic metals Cr, Fe and Co too low in energy beside many of their compounds, so one that has been made can seem unstable, most of all where that element is among its competing phases. In our tests, the formation energies of CoSb, Co₂P, Zr₂Co, HfCo₂, FeGe, FeSi and Cr₃Si lay about 0.1 to 0.2 eV per atom above measured ones, but those of Pt's alloys with Cr or Fe (CrPt₃, FePt, FePt₃ and Fe₃Pt) lay about as far below.", "r²SCAN can give a metal moments that are too large, or that the real one lacks, and can choose the wrong order."], "structure": {"cell": {"a": 4.252, "b": 12.774, "c": 6.364}, "sites": [["Ti", "4k", 0, 0, 0.2434], ["Ti", "8n", 0, 0.331, 0.2392], ["Co", "4i", 0, 0.1667, 0], ["Ir", "2b", 0.5, 0, 0], ["Ir", "2c", 0.5, 0, 0.5], ["Ir", "4j", 0, 0.1661, 0.5]], "relaxed_in": "r²SCAN", "before_relaxation": {"source": "a calculated one from the Alexandria database", "space_group": "Cmmm", "cell": {"a": 4.24, "b": 12.714, "c": 6.473}, "sites": [["Ti", "4k", 0, 0, 0.2433], ["Ti", "8n", 0, 0.3303, 0.2381], ["Co", "4i", 0, 0.1665, 0], ["Ir", "2b", 0.5, 0, 0], ["Ir", "2c", 0.5, 0, 0.5], ["Ir", "4j", 0, 0.1662, 0.5]]}}, "values": {"formation_energy_eV_per_atom": -0.789, "energy_above_hull_meV_per_atom": 19, "cohesive_energy_eV_per_atom": 6.29, "band_gap_eV": 0.0, "states_at_fermi_level_per_eV_per_atom": 0.41, "unenhanced_sommerfeld_coefficient_mJ_per_K2_per_mol_of_atoms": 0.98, "density_g_per_cm3": 11.28, "volume_Å3_per_atom": 14.4, "magnetic_order": "antiferromagnetic", "kind_of_order_is_decided_in_this_method": true, "net_moment_μB_per_formula_unit": 0.0, "formation_energy_with_spin_orbit_eV_per_atom": -0.786, "band_gap_with_spin_orbit_eV": 0.0, "states_at_fermi_level_with_spin_orbit_per_eV_per_atom": 0.44, "dimensions_of_bonding": 3, "is_polar": false, "nearest_neighbours_Å": {"Ti–Co": 2.59, "Ti–Ir": 2.63}, "neighbours": {"Ti1": "6 Ir (2 at 2.63 and 4 at 2.68 Å), 2 Co at 2.63 Å and 6 Ti (4 at 3.03, 1 at 3.10 and 1 at 3.27 Å)", "Ti2": "3 Co (1 at 2.59 and 2 at 2.62 Å), 5 Ir at 2.64 to 2.72 Å and 6 Ti at 2.97 to 3.32 Å", "Co": "8 Ti (2 at 2.59, 4 at 2.62 and 2 at 2.63 Å), 2 Co at 3.01 Å and 2 Ir at 3.01 Å", "Ir1": "8 Ti (4 at 2.63 and 4 at 2.64 Å) and 4 Co at 3.01 Å", "Ir2": "8 Ti (4 at 2.68 and 4 at 2.72 Å) and 4 Ir at 3.00 Å", "Ir3": "8 Ti (4 at 2.68 and 4 at 2.70 Å) and 4 Ir (2 at 3.00 and 2 at 3.02 Å)"}, "lowest_mixture_of_other_formulas": [{"formula": "Ti2CoIr", "space_group": "Fm-3m", "share_of_atoms": 0.667, "formation_energy_eV_per_atom": -0.734, "structure_is_from": "the Materials Project"}, {"formula": "TiIr", "space_group": "Cmmm", "share_of_atoms": 0.333, "formation_energy_eV_per_atom": -0.957, "structure_is_from": "OQMD"}], "energy_above_that_mixture_meV_per_atom": 19}, "run_times": {"relaxation_and_ground_state": ["The learned potential PET-OMat, first guess at the structure, which DFT may not use (12 atoms): 11 s on 4 vCPUs (AMD EPYC).", "r²SCAN single point, 4 runs (12 atoms): from 23 s (48 k-points, spin-polarised) to 63 s (192 k-points, spin-polarised, light settings) on 4 vCPUs (Intel Xeon), summing to 2.5 min.", "r²SCAN single point, 12 runs (spin-polarised): from 13 s to 54 s (both of those: 24 atoms, 96 k-points, light settings) on 16 vCPUs, summing to 6.8 min.", "r²SCAN relaxation, 2 runs (spin-polarised): 42 s (12 atoms, 216 k-points, 6 steps) and 64 s (24 atoms, 96 k-points, 5 steps) on 16 vCPUs (Intel Xeon).", "r²SCAN single point with band energies (24 atoms, 288 k-points, bands at 114 k-points, spin-polarised): 2.7 min on 16 vCPUs (Intel Xeon).", "r²SCAN single point with density of states (24 atoms, 81 k-points, 648-point k-mesh for the density of states, spin-polarised): 55 s on 16 vCPUs (Intel Xeon).", "r²SCAN+SOC single point with density of states (24 atoms, 81 k-points, 648-point k-mesh for the density of states): 4.2 min on 16 vCPUs (Intel Xeon).", "Together these used 4.5 vCPU-hours."]}}